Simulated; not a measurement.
{"film": "amorphous In–Ga–Zn oxide (In:Ga:Zn = 1:4:1)", "defect": "one added H", "method": "Plane-wave PAW DFT in VASP 6.6.1, with the potentials In_d, Ga_d_GW, Zn, O and H, at 450 eV, in a periodic amorphous cell of about 72 metal atoms, made self-consistent at the one k-point (¼, ¼, ¼). Each run begins with a rough one in PBEsol, which in a charged cell gives a BRMIX warning, as it starts from neutral atoms. Every run is a single point at a structure that r²SCAN relaxed in our DFT code, in a cell that a learned potential had quenched. A defect's structure is a minimum from a search about one site. It needn't be the lowest there, nor its charge the stable one. The cell has one defect for about 100 O, and a uniform background cancels any charge. Its O are matched to the perfect film's by the least movement, which also names any vacant site, and a distance from the defect is from the nearest of that site and its H. r²SCAN and LAK are meta-GGAs, and HSE06 is a screened hybrid. A quadrupole coupling, as NMR sees it, is C_Q = eQV_zz/h, where V_zz is the largest principal value in size of the electric field gradient at the nucleus, with the atoms at rest and no spin. η is that tensor's asymmetry, from 0 to 1, and near 1 the sign of C_Q means little. Q is 2.85783 for ²H, −25.58 for ¹⁷O, 772 for ¹¹⁵In, 107 for ⁷¹Ga and 122 for ⁶⁷Zn, in mb (Pyykkö, Mol. Phys. 116, 1328, 2018), the last good to 8%. The cores are frozen, so their polarisation is left out. The atoms described are any H, any hydroxyl's O, the nearest metal to any H on metal and, where electrons are trapped, the nearby metal or pair of metals whose spheres gain most s electrons in r²SCAN. Beside an H, those must also match the metals that hold the electrons in our DFT code. If that leaves no O or no metal, the most changed one is added, which is that within 4 Å whose 1s level the defect moves most, up or down. In, Ga and Zn count as bonded to O within 2.65, 2.35 and 2.5 Å, and to H within 2.45, 2.2 and 2.25, and H to O within 1.3.", "film's_making": "The film is modelled by 8 cubic, periodic and stoichiometric cells of 174 atoms, with no surface and no hydrogen of their own. A learned potential cooled each from a melt, at 10 K/ps from 1,900 to 700 K, at no pressure. r²SCAN relaxed the cells to zero pressure, though a cube keeps a shear stress of about 1 GPa, and aged them: it put a vacancy (neutral, and +2) or a proton at each O, or a hydride beside each metal atom, relaxed, undid that and relaxed again, and kept any form that was over 0.04 eV lower with no O–O or metal–metal bond. A wider search can still find lower ones. A sputtered or ALD film isn't made so, and its structure may differ.", "known_errors": "Against PySCF's r²SCAN with all electrons in 11 small molecules, the gradients at In, Ga and Zn were on average 10 to 12% too small with the usual potentials, and 2 to 4% with semicore ones, which free the next s and p shells. With either they were about 4% too small at O, and 3% too large at H. In four cells of amorphous InGaZnO₄, semicore potentials raised In's by 10%, Ga's by 9% and Zn's by 4%. No value here is corrected for that. In five defects' cells with the usual potentials, a cutoff of 600 eV or four k-points moved an element's in r²SCAN by under 1% on average. No larger cell was tried, and no second code has repeated a film.", "lab_check": "Against seven measured couplings of Zn, Ga and O in crystalline oxides and hydroxides, r²SCAN's median miss was 20%, which misses our bar of 15%, LAK's 20% and HSE06's 18%. r²SCAN's were 20 to 26% too small at three Ga, 43% at the one Zn, and up to 17% too large at three O. With semicore potentials, which we tried afterwards, its median miss was 18%. We found none at In or H, or in a film.", "series": "Quadrupole couplings: added H atoms in amorphous In–Ga–Zn oxide (In:Ga:Zn = 1:4:1)", "cell": {"name": "cell 5, site 136", "atoms_with_no_defect": "In12 Ga48 Zn12 O102", "side_Å": 12.86, "film's_density_g/cm³": 5.53}, "charge": "−1", "hydrogen_is": "H on metal", "atoms_within_4_Å_of_the_defect_or_described_below,_by_their_numbers_in_this_cell,_xyz_in_Å": "H 174: 0.00 0.00 0.00; Ga 28: -0.70 1.24 0.85; Ga 50: 0.69 -1.51 -0.59; O 103: -1.82 -0.38 1.31; O 105: 0.63 2.15 -0.43; O 112: 1.35 -1.59 1.24; O 98: 1.79 -0.46 -1.66; O 132: -0.96 -1.92 -1.35; Ga 22: 1.06 1.28 -2.05; Zn 69: -0.52 -1.47 2.23; In 10: -2.76 -1.27 -0.60; O 115: -2.12 2.26 0.14; O 99: -0.45 0.69 -2.99; O 136: 2.33 1.31 1.80; O 101: -0.21 2.11 2.45; Ga 27: 2.84 -0.45 1.62; Ga 41: 2.24 2.53 0.42; O 173: 1.05 -3.46 -0.89; O 130: -0.62 -3.44 1.85", "about_this_form": ["This form came from a search for H on metal, which usually isn't the lowest at this charge: in r²SCAN a hydroxyl beside a metal–metal bond is often lower."], "nuclei": [{"nucleus": "²H of atom 174", "is": "an H on metal", "neighbours_(and_how_many_O_each_metal_has)": "Ga at 1.66 Å (4 O), Ga at 1.76 Å (4 O); nearest O at 2.27 and 2.28 Å", "C_Q_MHz": {"r²SCAN": 0.093, "LAK": 0.096, "HSE06": 0.097}, "η": {"r²SCAN": 0.09, "LAK": 0.09, "HSE06": 0.07}}, {"nucleus": "¹⁷O of atom 105", "is": "the most changed O within 4 Å", "neighbours_(and_how_many_O_each_metal_has)": "Ga at 1.86 Å (4 O), Ga at 1.89 Å (4 O), Ga at 2.06 Å (4 O); H at 2.28 Å", "from_the_defect_Å": 2.28, "in_the_perfect_film": "Ga at 1.89 Å (4 O), Ga at 1.90 Å (4 O), Ga at 1.90 Å (4 O)", "moved_from_there_Å": 0.35, "in_the_perfect_film_in_r²SCAN": {"C_Q_MHz": 6.02, "η": 0.27}, "C_Q_MHz": {"r²SCAN": 5.42, "LAK": 5.14, "HSE06": 5.58}, "η": {"r²SCAN": 0.33, "LAK": 0.34, "HSE06": 0.33}}, {"nucleus": "⁷¹Ga of atom 28", "is": "the nearest metal to an H on metal", "neighbours": "O at 1.88, 1.89, 2.02 and 2.06 Å; H at 1.66 Å; nearest metal Zn at 3.04 Å", "from_the_defect_Å": 1.66, "in_the_perfect_film": "O at 1.84, 1.85, 1.87 and 1.89 Å; nearest metal Ga at 3.12 Å", "moved_from_there_Å": 0.22, "in_the_perfect_film_in_r²SCAN": {"C_Q_MHz": -12.5, "η": 0.47}, "C_Q_MHz": {"r²SCAN": -13.1, "LAK": -13.3, "HSE06": -13.3}, "η": {"r²SCAN": 0.18, "LAK": 0.18, "HSE06": 0.17}}], "other_atoms_within_4_Å": {"columns": "the atom (and its neighbours), its distance from the defect in Å, C_Q in MHz in the perfect film in r²SCAN, the same here in r²SCAN, LAK and HSE06, and η here in r²SCAN", "rows": ["Ga 50 (4 O and 1 H, was 4 O) 1.76 23.1 -11.5 -11.6 -12.2 0.95", "O 103 (InGaZn2, was InGaZn) 2.27 5.15 3.62 3.42 3.73 0.05", "O 112 (InGa2Zn) 2.43 -4.16 -3.25 -3.14 -3.34 0.75", "O 98 (Ga3) 2.48 5.84 5.66 5.38 5.84 0.41", "O 132 (In2Ga) 2.53 4.68 4.70 4.39 4.89 0.74", "Ga 22 (4 O) 2.64 13.1 11.8 11.7 12.1 0.84", "Zn 69 (4 O) 2.72 28.9 25.0 25.3 25.7 0.94", "In 10 (5 O) 3.10 318 306 301 324 0.46", "O 115 (Ga3) 3.10 6.01 6.10 5.67 6.36 0.28", "O 99 (Ga3) 3.10 5.49 5.67 5.31 5.86 0.17", "O 136 (InGa2) 3.22 5.71 5.74 5.36 5.96 0.54", "O 101 (In2Ga) 3.24 5.24 5.51 -5.21 5.79 1.00", "Ga 27 (4 O) 3.30 -23.9 -24.0 -24.0 -25.2 0.57", "Ga 41 (4 O) 3.40 9.8 -4.4 -4.3 -4.7 0.96", "O 173 (In2Ga2) 3.73 -2.76 -2.81 -2.71 -2.86 0.76", "O 130 (In2GaZn, was InGaZn) 3.95 3.91 2.51 2.35 2.60 0.70"]}, "run_times": ["r²SCAN ground state, with core levels and field gradients, in VASP, 2 runs (174 to 175 atoms): 490 to 794 s each on 16 vCPUs (Intel Xeon).", "LAK ground state, with core levels and field gradients, in VASP (175 atoms): 893 s on 16 vCPUs (Intel Xeon).", "HSE06 ground state, with core levels and field gradients, in VASP (175 atoms): 5,986 s on 16 vCPUs (Intel Xeon)."]}